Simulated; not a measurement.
{"formula": "BaYMgNbO6", "space_group": "P1", "property": "piezoelectric response", "method": {"name": "r²SCAN, from the Berry phases and stresses of strained cells, the Born charges and the vibrations at Γ, at 0 K", "program": "dft", "known_error": "In our tests of r²SCAN on three crystals like wurtzite, d₃₃ was 2 to 20% from the measured one, and a soft crystal's coefficients, or those whose electrons' and atoms' parts largely cancel, can be much further off."}, "notes": ["The coefficients are the independent ones of one domain, in Voigt's notation, with x along a and y in the plane of a and b. e is for a held strain, and d for a free crystal. Both change sign in the inverted crystal.", "The remaining notes are on the crystal's structure and ground state.", "In a wide-gap oxide of Ti, V, Nb, Ta, Mo or W, the gap in r²SCAN is typically 0 to 15% below the measured edge of absorption, by our tests."], "values": {"largest_longitudinal_e_C_per_m2": 1.24, "largest_longitudinal_d_pC_per_N": 7.5, "largest_shear_d_pC_per_N": 9.5, "size_of_hydrostatic_d_pC_per_N": 4.9, "largest_longitudinal_g_mV_m_per_N": 38.8, "largest_thickness_coupling_k2_percent": 3.8, "largest_shear_thickness_coupling_k2_percent": 3.1, "largest_clamped_film_e31f_C_per_m2": 0.86, "largest_harvesting_figure_GPa": 3.4, "e_C_per_m2": {"e11": -0.18, "e12": -0.09, "e13": -0.1, "e14": 0.05, "e15": 0.06, "e16": -0.12, "e21": 0.1, "e22": 0.98, "e23": 0.25, "e24": -0.19, "e25": -0.16, "e26": 0.22, "e31": 0.21, "e32": -0.29, "e33": -1.09, "e34": 0.22, "e35": -0.05, "e36": -0.07}, "d_pC_per_N": {"d11": -0.5, "d12": -0.1, "d13": -0.2, "d14": 0.8, "d15": 0.7, "d16": -1.3, "d21": -1.7, "d22": 5.1, "d23": 0.1, "d24": -5.1, "d25": -2.7, "d26": 1.9, "d31": 2.8, "d32": -1.1, "d33": -5.1, "d34": 4.6, "d35": 0.1, "d36": -0.9}}, "structure": {"cell": {"a": 5.632, "b": 5.629, "c": 5.639, "alpha": 90.72, "beta": 118.94, "gamma": 119.8}, "sites": [["Ba", "1a", 0, 0, 0], ["Y", "1a", 0.003, 0.5294, 0.4745], ["Mg", "1a", 0.5039, 0.2551, 0.7528], ["Nb", "1a", 0.5042, 0.7502, 0.2547], ["O", "1a", 0.0132, 0.5259, 0.0676], ["O", "1a", 0.4436, 0.901, 0.9331], ["O", "1a", 0.4495, 0.5404, 0.5339], ["O", "1a", 0.5078, 0.4574, 0.0699], ["O", "1a", 0.6213, 0.1138, 0.4898], ["O", "1a", 0.9969, 0.9389, 0.4874]], "relaxed_in": "r²SCAN", "starting_structure": "a calculated one from the Alexandria database"}, "ground_state": {"method": "r²SCAN", "program": "dft", "energy_above_hull_meV_per_atom": 87, "magnetic_order": "none"}, "notes_on_the_results": {"notes": ["Elastic constants, with the atoms free and no field: C₁₁ = 276, C₁₂ = 100, C₁₃ = 79.8, C₂₂ = 244, C₂₃ = 79.2, C₃₃ = 244, C₄₄ = 65.5, C₅₅ = 74.3 and C₆₆ = 80.8 GPa, among others.", "The longitudinal e is largest in size along (x, y, z) = (0.00, −0.48, 0.88), at −1.24 C/m². Of that, +0.15 comes from the electrons with the atoms held, and −1.39 from the atoms' shifts.", "A plate's most nearly longitudinal thickness vibration has a coupling k² of up to 3.8%, with the plate's normal along (x, y, z) = (−0.08, −0.76, 0.64). Along it, the static permittivity with the cell held is 21.2, and the stiffness against stretching is 199 GPa. A shear thickness vibration's k² is up to 3.1%, with the normal along (x, y, z) = (0.42, −0.74, 0.53). Its motion is along (x, y, z) = (0.84, 0.43, −0.32), with an e of 0.69 C/m² in size and a stiffness at zero field of 70.5 GPa. The static permittivity along that normal is 23.7.", "In a film that its substrate holds in the plane, the transverse coefficient e₃₁,f, which is the charge on its faces for a stretch in the plane, is up to 0.86 C/m² in size, with the film's normal along (x, y, z) = (0.78, −0.54, 0.31). With that normal, e₃₁,f is −0.86 C/m² for a stretch along (x, y, z) = (0.62, 0.63, −0.46), against −0.30 for one across that. Of the −0.86, −0.07 comes from the electrons with the atoms held, and −0.79 from the atoms' shifts. The harvesting figure e₃₁,f²/ε is up to 3.4 GPa, with the normal along (x, y, z) = (0.78, −0.55, 0.30), where the film's relative permittivity is 24.9.", "In size, the largest longitudinal d is 7.5 pC/N, along (x, y, z) = (−0.07, −0.75, 0.65). The largest voltage coefficient g of a plate with electrodes on its faces, which is d over the free crystal's permittivity, both along its normal, is 38.8 mV m/N, along (x, y, z) = (−0.14, −0.86, 0.50). The largest shear coefficient of any cut is 9.5 pC/N in size, with the field along (x, y, z) = (0.49, −0.65, 0.59), and the shear in a plane that contains the field. The hydrostatic coefficient, which is the polarisation that an equal pressure on all sides gives, is 4.9 pC/N in size."]}, "run_times": {"this_property": ["r²SCAN DFPT Γ-point phonons, permittivity and Born charges with their ground state (10 atoms, 4×4×4 k-mesh, further k-points of its own for the field's response): 26 s on 16 vCPUs (Intel Xeon).", "r²SCAN single point with Berry-phase polarisation, 13 runs (10 atoms, 5×5×5 k-mesh): 22 to 29 s each on 4 vCPUs (Intel Xeon), summing to 5.4 min.", "Together these used 29 vCPU-minutes."]}}